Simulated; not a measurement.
{"formula": "WTe2", "space_group": "Pmn2_1", "property": "Seebeck coefficient against doping and temperature", "of": {"carriers": "holes"}, "method": {"name": "Boltzmann equation at a constant relaxation time, on r²SCAN's bands with spin–orbit coupling and without rVV10", "program": "The DFT code and BoltzTraP2 26.3.1", "known_error": "In our tests on six undoped semimetals at 300 K, it had the wrong sign in four, and missed the measured coefficients by 9 to 177 μV/K. Our only test on a doped crystal whose bands overlap by over 0.1 eV in r²SCAN was Cu₃SbSe₄, which is really a semiconductor, and there it missed measured coefficients by up to 340 μV/K. Our checks add no k-points between the lines that a note describes, so a value can occasionally be off by several times what they show, above all where many bands cross near an edge, as in a supercell."}, "notes": ["Each mass is that of one parabolic band with as many holes and the same conductivity or Seebeck coefficient. Those are of the holes alone, and count the undoped crystal's own among them.", "The values without an axis are for grains of all orientations side by side.", "While one sign of carrier conducts, the coefficient depends on how the relaxation time changes with energy, and not on its length. The second set of values has scattering in proportion to the density of states, which in doped crystals missed measurements by more, nearly always falling short, and sometimes had the wrong sign. Among undoped semimetals it had the measured sign in CoSi, NbP, NbAs and TaAs, but on r²SCAN's bands not in Fe₂VAl.", "Doping only moves the Fermi level in the static crystal's bands, which is crude at 10²¹ per cm³. Phonon drag and polarons are left out, and whether the crystal can be so doped or so heated isn't calculated."], "caution": "Some of these results are doubtful; see the notes after them.", "structure": {"cell": {"a": 3.5, "b": 6.278, "c": 14.379}, "sites": [["W", "2a", 0, 0.0565, 0], ["W", "2a", 0, 0.5882, 0.4852], ["Te", "2a", 0, 0.1921, 0.3914], ["Te", "2a", 0, 0.3144, 0.8481], ["Te", "2a", 0, 0.6603, 0.0938], ["Te", "2a", 0, 0.8453, 0.6372]], "relaxed_in": "r²SCAN+rVV10", "starting_structure": "a calculated one from the Materials Project"}, "values": {"net_doping_per_cm3": [1e+18, 1e+19, 1e+20, 1e+21], "seebeck_coefficient_microvolt_per_K": {"300 K": [-18, -15, 14, 77], "600 K": [-33, -30, -6, 101], "900 K": [-31, -29, -13, 94]}, "seebeck_coefficient_with_scattering_by_density_of_states_microvolt_per_K": {"300 K": [-64, -65, -68, 59], "600 K": [-75, -75, -74, 35], "900 K": [-60, -60, -59, 10]}, "seebeck_coefficient_by_axis_microvolt_per_K": {"a": {"300 K": [-28, -26, -12, 83], "600 K": [-64, -62, -40, 96], "900 K": [-72, -70, -56, 79]}, "b": {"300 K": [-5, 1, 48, 77], "600 K": [3, 6, 33, 110], "900 K": [23, 25, 40, 111]}, "c": {"300 K": [-11, -8, 21, 62], "600 K": [-7, -5, 14, 81], "900 K": [0, 1, 13, 76]}}, "conductivity_over_relaxation_time_1e18_per_ohm_m_s": {"300 K": [8.1, 8.1, 8.0, 19], "600 K": [13, 13, 13, 22], "900 K": [20, 20, 19, 25]}, "conductivity_over_relaxation_time_by_axis_1e18_per_ohm_m_s": {"a": {"300 K": [13, 13, 12, 22], "600 K": [21, 21, 19, 27], "900 K": [32, 32, 30, 34]}, "b": {"300 K": [8.5, 8.5, 8.9, 29], "600 K": [15, 15, 15, 32], "900 K": [22, 22, 22, 36]}, "c": {"300 K": [2.7, 2.7, 2.7, 6.4], "600 K": [3.9, 3.9, 3.9, 6.6], "900 K": [5.1, 5.1, 5.1, 7.0]}}, "undoped_seebeck_coefficient_microvolt_per_K": {"300 K": -18, "600 K": -33, "900 K": -31}, "undoped_seebeck_coefficient_with_scattering_by_density_of_states_microvolt_per_K": {"300 K": -64, "600 K": -75, "900 K": -60}, "undoped_seebeck_coefficient_by_axis_microvolt_per_K": {"a": {"300 K": -28, "600 K": -64, "900 K": -72}, "b": {"300 K": -5, "600 K": 3, "900 K": 23}, "c": {"300 K": -11, "600 K": -7, "900 K": 0}}, "undoped_conductivity_over_relaxation_time_1e18_per_ohm_m_s": {"300 K": 8.1, "600 K": 13, "900 K": 20}, "undoped_conductivity_over_relaxation_time_by_axis_1e18_per_ohm_m_s": {"a": {"300 K": 13, "600 K": 21, "900 K": 32}, "b": {"300 K": 8.5, "600 K": 15, "900 K": 22}, "c": {"300 K": 2.7, "600 K": 3.9, "900 K": 5.1}}, "undoped_carriers_of_each_sign_per_cm3": {"300 K": 8.1e+19, "600 K": 1.7e+20, "900 K": 2.9e+20}, "fermi_level_below_the_valence_band_top_eV": {"300 K": [0.05, 0.05, 0.07, 0.17], "600 K": [0.03, 0.03, 0.05, 0.16], "900 K": [0.01, 0.01, 0.03, 0.15]}, "conductivity_mass_in_electron_masses": {"300 K": [0.85, 0.87, 1.0, 1.5], "600 K": [1.2, 1.2, 1.3, 1.4], "900 K": [1.3, 1.3, 1.3, 1.4]}, "seebeck_mass_in_electron_masses": {"300 K": [1.4, 1.4, 1.6, 2.9], "600 K": [2.1, 2.1, 2.2, 2.5], "900 K": [2.2, 2.2, 2.2, 2.2]}, "highest_power_factor_over_relaxation_time_1e10_W_per_m_K2_s": {"300 K": 11, "600 K": 22, "900 K": 22}, "doping_at_that_power_factor_per_cm3": {"300 K": 1e+21, "600 K": 1e+21, "900 K": 1e+21}, "seebeck_coefficient_at_that_power_factor_microvolt_per_K": {"300 K": 77, "600 K": 101, "900 K": 94}, "overlap_of_these_bands_eV": 0.12}, "ground_state": {"method": "r²SCAN+rVV10", "program": "dft", "energy_above_hull_meV_per_atom": 0, "magnetic_order": "none"}, "notes_on_the_results": {"notes": ["The undoped crystal's own electrons and holes change the coefficient by 10 μV/K or more up to 10²⁰ per cm³ at 300 K, up to 10²¹ at 600 K and up to 10²¹ at 900 K, and the second set's often at heavier doping and lower temperature too. Those values, of which some even have their sign reversed, hang on the overlap, and on giving electrons and holes the same relaxation time. r²SCAN can close a real gap.", "The bands have an overlap of 0.12 eV, against an overlap of 0.15 eV without spin–orbit coupling. A narrow gap or an overlap can change much with the method, and these results with it.", "The sums count the calculated bands' states within 1.2 eV of the band edges, with BoltzTraP2's limit on the Fermi function's argument (fd._FD_XMAX) set to 60. For the second set, our script finds the mean squared velocity at each energy in bins of 0.005 meV, on up to eight randomly shifted k-meshes.", "BoltzTraP2 interpolated the bands from 1,094 k-points that symmetry leaves distinct, and misses further points near the edges by about 1 meV. The crystal's lattice planes lie up to 14.4 Å apart, so each k-point near a band edge was put on a line of 16 across the zone, at right angles to those planes. As a check, the sums were repeated with lines of half as many, and with a Fourier series that is smoother from one line to the next, and on a coarser mesh of the interpolated bands, each time with other random shifts. That changes the given tables of Seebeck coefficients and conductivities by 2% or less, with a coefficient's size taken as at least 86 μV/K and at most 500.", "If the real crystal has a gap, even HSE06 may leave it too narrow or closed, since the structure was relaxed without one, which can move the bonds that set it.", "The undoped values hang on the overlap, and the coefficient above all on the assumption that electrons and holes have the same relaxation time.", "The highest power factor is sought among the dopings of 10¹⁷ to 10²¹ per cm³ that give the coefficient the carriers' own sign, and leave the Fermi level within 0.5 eV of the overlap. At 300, 600 and 900 K it is still rising at one of those limits. At 300 and 900 K its coefficient is under 100 μV/K in size, so the carriers' own conduction of heat would leave a poor thermoelectric.", "The remaining notes are on the crystal's structure and ground state.", "The ground state's bands, in r²SCAN+rVV10, touch or overlap only slightly, and that functional can close a real gap."]}, "run_times": {"this_property": ["r²SCAN single point (12 atoms, 30 k-points): 22 s on 4 vCPUs (AMD EPYC).", "r²SCAN single point (12 atoms, 294 k-points): 40 s on 16 vCPUs (AMD EPYC).", "r²SCAN single point with band energies, 2 runs (12 atoms, 144 k-points): 45 s (bands at 158 k-points) and 66 s (bands at 436 k-points) on 16 vCPUs (AMD EPYC).", "r²SCAN single point with band energies, 2 runs (12 atoms, 144 k-points): 85 s (bands at 14 k-points) and 92 s (bands at 20 k-points) on 4 vCPUs.", "r²SCAN+SOC single point with band energies, 8 runs (12 atoms, 160 k-points): from 2.8 min (bands at 36 k-points) to 13 min (bands at 166 k-points) on 16 vCPUs, summing to 56 min.", "BoltzTraP2, band interpolation and Boltzmann transport, 4 runs (12 atoms, 24 bands): from 51 s to 94 s (both of those: 1,094 irreducible k-points) on 4 vCPUs (AMD EPYC), summing to 4.4 min.", "Together these used 16 vCPU-hours."]}}